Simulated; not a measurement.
{"property": "migration barrier of a dopant or an impurity", "host": "Sc2O3", "host_structure": "bixbyite", "guest": "In", "defect": "interstitial In", "charge": 3, "unpaired_electrons": 0, "choice_of_charge": "A rough first look in r²SCAN tried the charges +3 and +1. This one was taken as the lowest of those over part of the gap. It needn't be the stable one at a given Fermi level.", "definition": "The highest point of the lowest path that was found on which the guest can travel without end in at least one direction, counted from the defect's lowest form (a form is a relaxed local minimum), at a fixed charge and spin. As for diffusion in equilibrium, the path needn't pass through that form, though a guest that starts there has to get out of it first. The guest may take a host atom's site while that atom stays beside it (within 3.3 Å for the lowest form, unless the path has a lower one, and about 4.7 Å on the way, or 0.3 Å more in the larger cell). It leaves out the energy to form the defect, and any trapping at others.", "method": "Plane-wave PAW DFT in our DFT code, on the host's r²SCAN lattice, with the supercell fixed and all atoms free. Forms were relaxed from many starts and joined by climbing-image elastic bands, in r²SCAN at 420 eV, in 80 sites with one mean-value k-point. The search then went on from its low forms and hops in 320 sites with the Γ point. In all it took 120 relaxations and 76 bands in r²SCAN. r²SCAN's barrier is from single points on the deciding structures, at 520 eV with one mean-value k-point. HSE06's adds to each of those the change from r²SCAN to HSE06 in the 80-site cell, where both relaxed the forms and the bands. HSE06 had no search of its own. The barrier has no spin polarisation. Single points at 420 eV, with the searches' k-points, then tested the lowest form and the highest saddle against r²SCAN's triplet and, if that lay under 2.5 eV above, against a start with opposite spins. Warnings about magnetism can come from those. A charged cell has a uniform background, and no correction, which would nearly cancel in a barrier. There is no zero-point, thermal, spin–orbit or added dispersion term.", "known_errors": "Against measured barriers of interstitials, r²SCAN missed 13 in covalent semiconductors, mostly silicon, by 0.11 eV on average (at worst 0.75 too low); 5 of H, Li and He in TiO₂, SnO₂ and In₂O₃ by 0.42 eV on average (at worst 1.15 too low); and 10 loosely measured ones, most in nitrides, by 0.43 eV on average (at worst 1.15 too low). HSE06 did about as well. None was of a halogen or in HfO₂, ZrO₂ or Al₂O₃, and a measured barrier can include trapping or be along a harder direction. The search can miss a lower form or path. A second one, with other random starts and twice the effort, moved 3 of 97 barriers by over 0.1 eV. VASP, on the same structures, came within 0.02 eV of 18 r²SCAN barriers of closed-shell defects in hosts with a gap, on average, and 0.11 at worst.", "migration_barrier_eV": {"r2SCAN": 1.49, "HSE06": 1.42}, "r2SCAN_barrier_is_for_travel": "in all three dimensions", "directions": {"about": "These are r²SCAN's as relaxed, and those by extent count from form A. Directions and planes are in the conventional cell, and stand for their equivalents, which together may span more dimensions than one path does. All but the lowest had a lighter search, and so are upper bounds.", "r2SCAN_barriers_by_extent_of_travel_eV": {"in all three dimensions": 1.49}}, "path": {"about": "Structures and energies here are r²SCAN's as relaxed, before the final single points, and energies count from form A. A letter stands for all of a form's copies by symmetry, and a hop may be taken either way. Up to five of the lowest forms are listed, with those on the path. Other atoms than those named may lie well off their sites.", "forms": {"A": {"r2SCAN_energy_eV": 0.0, "is": "In 0.8 Å from a site of Sc, with a displaced Sc atom 2.8 Å from it. Nearest to the guest are 3 O at 2.04 Å and 3 O at 2.48 to 2.49 Å."}, "B": {"r2SCAN_energy_eV": 0.05, "is": "In between the sites. Nearest to the guest are 6 O at 2.12 to 2.18 Å."}, "C": {"r2SCAN_energy_eV": 0.21, "is": "In 0.3 Å from a site of Sc, with a displaced Sc atom 2.7 Å from it. Nearest to the guest are 6 O at 2.05 to 2.35 Å."}, "D": {"r2SCAN_energy_eV": 0.79, "is": "In on a site of Sc, with a displaced Sc atom 2.8 Å from it. Nearest to the guest are 6 O at 2.06 to 2.43 Å."}, "E": {"r2SCAN_energy_eV": 0.79, "is": "In between the sites. Nearest to the guest are 6 O at 2.13 Å."}, "F": {"r2SCAN_energy_eV": 1.18, "is": "In 0.4 Å from a site of Sc, with a displaced Sc atom 2.6 Å from it. Nearest to the guest are 2 O at 1.98 to 1.99 Å, 2 O at 2.23 to 2.24 Å and 2 O at 2.48 Å."}}, "hops": [{"hop": 1, "between": ["B", "A"], "largest_moves": "Sc by 1.4 Å and In by 1.4 Å", "r2SCAN_energies_along_it_eV": [0.05, 0.33, 0.08, 0.08, 0.0]}, {"hop": 2, "between": ["B", "F"], "largest_moves": "In by 2.1 Å and Sc by 2.0 Å", "r2SCAN_energies_along_it_eV": [0.05, 0.71, 1.12, 1.2, 1.49, 1.34, 1.18], "is_the_highest": true}], "a_sequence_of_hops_that_repeats": [1, 2, 2, 1], "at_the_highest_saddle": "Nearest to the guest are 3 O at 1.96 to 2.02 Å."}, "r2SCAN_as_relaxed_by_sites_in_the_supercell_eV": {"80": 1.41, "320": 1.49, "80, for the larger cell's form and saddle": 1.41}, "structures": {"about": "The cells are the host's r²SCAN ones. The atoms are those within 4.5 Å of the guest, in Å from it, as r²SCAN relaxed them. The saddle needn't lie beside the lowest form.", "space_group": "Ia-3 (206)", "conventional_cell_ang": [[9.835, 0.0, 0.0], [0.0, 9.835, 0.0], [0.0, 0.0, 9.835]], "supercell_ang": [[-9.835, 9.835, 9.835], [9.835, -9.835, 9.835], [9.835, 9.835, -9.835]], "lowest_form": ["In 0.00 0.00 0.00", "O -1.44 0.95 -1.08", "O 1.09 -1.44 -0.95", "O 0.95 1.08 1.44", "O -1.69 -1.76 -0.43", "O -1.76 0.43 1.70", "O 0.43 -1.70 1.77", "Sc -1.59 -1.59 1.60", "O 0.53 0.87 -3.06", "O 0.87 3.06 -0.52", "O 3.06 0.53 -0.87", "Sc -0.42 2.47 -2.11", "Sc 2.11 -0.43 -2.47", "Sc 2.47 2.11 0.43", "Sc -0.41 -2.56 -2.08", "Sc -2.56 2.08 0.41", "Sc 2.08 -0.41 2.56", "Sc -2.93 -0.44 -1.69", "Sc 1.70 -2.93 0.44", "Sc -0.44 1.69 2.93", "O -1.81 -1.39 -3.16", "O -1.39 3.16 1.81", "O 3.16 -1.81 1.39", "O 0.86 -1.82 -3.57", "O -1.82 3.57 -0.86", "O 3.57 0.86 1.83", "O -4.05 0.93 -0.49", "O 0.50 -4.05 -0.93", "O 0.94 0.50 4.05", "O -1.75 -3.76 1.43", "O -3.76 -1.42 1.75", "O -1.42 -1.75 3.77"], "highest_saddle": ["In 0.00 0.00 0.00", "O 0.44 -0.91 1.68", "O -1.65 -0.87 -0.64", "O 0.73 1.58 -1.03", "O 0.81 1.89 1.67", "Sc -0.68 2.64 0.60", "O 0.64 -0.66 -2.74", "O -2.01 2.00 -0.71", "Sc 1.95 -2.21 0.92", "Sc 2.30 0.40 -2.03", "O 0.73 -2.95 -0.64", "Sc -0.72 -2.22 -2.05", "O 2.85 -1.09 -0.62", "O -1.95 1.65 2.05", "Sc -2.79 0.39 -1.97", "Sc 1.54 0.36 3.05", "Sc 2.11 2.87 0.16", "Sc -0.62 2.87 -2.22", "O 3.04 -0.71 2.07", "Sc -0.61 -2.13 3.05", "Sc -3.13 -2.11 0.20", "O 3.44 1.55 -0.58", "O -2.00 -3.00 1.71", "O -2.04 -1.12 -3.25", "O -1.60 1.55 -3.38", "O 0.28 4.08 -0.48", "O -1.94 -3.51 -0.98", "O 0.70 -3.52 2.06", "Sc -0.62 -4.18 0.54", "Sc 4.33 0.02 0.56", "O -1.88 -0.67 3.91", "Sc -0.70 2.80 3.33", "O -4.26 -0.68 -0.99", "Sc -0.63 0.02 -4.41", "Sc -3.37 2.83 0.92"]}, "warnings_in_any_run_including_those_set_aside": {"cutoff_below_recommended": "The cutoff of 420 eV is below the recommended 500 eV.", "neb_end_point": "The last end point is at least 1.067 eV higher than another geometry on the same side of the energy maximum, so the barrier from this end point is underestimated."}, "run_times": ["a first look at one charge, with several r²SCAN relaxations side by side, in our DFT code (81 atoms): 121 s on 16 vCPUs (AMD EPYC).", "a stretch of the search, which is many r²SCAN relaxations and elastic bands, in our DFT code, 3 runs (81 to 321 atoms): 881 to 6,230 s each on 16 vCPUs (AMD EPYC).", "r²SCAN single point, in our DFT code, 2 runs (81 atoms): 21 to 22 s each on 16 vCPUs (AMD EPYC).", "r²SCAN single point, at the higher cutoff and on the finer mesh, in our DFT code, 3 runs (321 atoms): 138 to 156 s each on 16 vCPUs (AMD EPYC).", "relaxations in r²SCAN and then in HSE06, in our DFT code, 2 runs (81 atoms): 67 to 75 s each on 16 vCPUs (AMD EPYC).", "elastic bands in r²SCAN and then in HSE06, with their ends' relaxations, in our DFT code (81 atoms): 363 s on 16 vCPUs (AMD EPYC).", "HSE06 single point, in our DFT code (81 atoms): 45 s on 16 vCPUs (AMD EPYC).", "r²SCAN single points that test a closed shell against spin-polarised states, in our DFT code, 3 runs (81 to 321 atoms): 50 to 341 s each on 16 vCPUs (AMD EPYC)."]}